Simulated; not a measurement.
{"formula": "LaAg4In2", "space_group": "I4/mmm", "property": "Bader charges", "method": {"name": "r²SCAN, with Bader's analysis of the density", "program": "our DFT code", "known_error": "In our tests on over 100 crystals, our DFT code's and VASP's mean charges of an element differed by 0.01 e in the median, and by about 0.3 e at most, in perchlorates, where our DFT code's match a calculation with all the electrons."}, "notes": ["A Bader charge is not an oxidation state: in a salt it's usually smaller, and in an alloy it also counts how the atoms share the space.", "Our own script averages the atoms' charges, and gives any maximum of the density on a bond between two like atoms of a non-metal or metalloid to those atoms.", "Electrons between the atoms, as in an electride, count as an atom's unless the density has a maximum there."], "structure": {"cell": {"a": 7.22, "c": 5.737}, "sites": [["La", "2a", 0, 0, 0], ["Ag", "8h", 0.3081, 0.3081, 0], ["In", "4d", 0, 0.5, 0.25]], "relaxed_in": "r²SCAN", "starting_structure": "a calculated one from the Alexandria database"}, "values": {"mean_charges_e": {"La": 1.54, "Ag": -0.48, "In": 0.19}, "mean_basin_volumes_Å3": {"La": 23.0, "Ag": 21.3, "In": 20.6}}, "ground_state": {"method": "r²SCAN", "program": "our DFT code", "energy_above_hull_meV_per_atom": 35, "magnetic_order": "none"}, "run_times": {"this_property": ["Our DFT code, r²SCAN single point with Bader charges (7 atoms, 9×9×9 k-mesh): 21 s on 4 vCPUs (AMD EPYC)."]}}